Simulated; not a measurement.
{"formula": "SrS2", "space_group": "C2/c", "property": "band gap under pressure", "method": {"name": "r²SCAN+rVV10, from cells of slightly less and more volume with the shape and atoms relaxed, at 0 K", "program": "dft", "known_error": "In our tests of r²SCAN on nine mostly stiff crystals without moments, the gap's dE/d ln V was on average 1.0 eV from the measured one and its dE/dP 7 meV per GPa, though a soft crystal's error per GPa can be many times that."}, "notes": ["The remaining notes are on the crystal's structure and ground state.", "The gap in r²SCAN+rVV10 is typically 20 to 30% too narrow, by our tests."], "caution": "Some of these results are doubtful; see the notes after them.", "values": {"gap_slope_with_pressure_meV_per_GPa": -9.3, "gap_slope_with_log_volume_eV": 0.43, "least_direct_gap_slope_with_log_volume_eV": 0.57, "hydrostatic_bulk_modulus_GPa": 46.1}, "structure": {"cell": {"a": 9.04, "b": 4.529, "c": 8.411, "beta": 118.46}, "sites": [["Sr", "4e", 0, 0.1357, 0.25], ["S", "8f", 0.1605, 0.3641, 0.0247]], "relaxed_in": "r²SCAN+rVV10", "starting_structure": "a calculated one from the Alexandria database"}, "ground_state": {"method": "r²SCAN+rVV10", "program": "dft", "energy_above_hull_meV_per_atom": 18, "band_gap_eV": 1.71, "magnetic_order": "none"}, "notes_on_the_results": {"notes": ["With 2% less and more volume (steps of 0.02 in ln V), and the shape and atoms relaxed, the pressure changes by +0.96 and −0.88 GPa, which is a bulk modulus of 46.1 GPa. Each 1% of volume changes a by 0.26%, b by 0.39% and c by 0.41%, and the angles too.", "The r²SCAN+rVV10 gap changes by −10 meV when squeezed and by +8 meV when stretched, so dE/d ln V is 0.43 eV and dE/dP is −9.3 meV per GPa.", "The least direct gap changes by −13 meV when squeezed and by +10 meV when stretched, so its dE/d ln V is 0.57 eV and its dE/dP is −12.3 meV per GPa.", "A slope of under 1 eV in the volume is within the method's error, so even its sign is unsure.", "The remaining notes are on the crystal's structure and ground state.", "Another structure of this formula, a measured one (COD 2107167) in space group I4/mcm, lies 14 meV per atom below the crystal."]}, "run_times": {"this_property": ["r²SCAN+rVV10 relaxation in a fixed cell, 7 runs (6 atoms, 256 k-points): from 5 s to 12 s (both of those: 4 steps) on 16 vCPUs (AMD EPYC), summing to 58 s.", "r²SCAN+rVV10 single point with band energies, 3 runs (6 atoms, 60 k-points, bands at 67 k-points): 7 to 8 s each on 4 vCPUs (AMD EPYC), summing to 22 s.", "Together these used 17 vCPU-minutes."]}}